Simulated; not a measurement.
{"material": "I4₁md NbP(001) on Fd-3m YPt₂(100)", "family": "joints between two conductors", "design": {"substrate": "YPt2", "film": "NbP", "fit": 1}, "method": "One abrupt interface between two stoichiometric slabs in vacuum, at 0 K, with the film strained to the substrate. Indices are on the axes of each space group's standard setting. Each crystal was relaxed beforehand in r²SCAN+rVV10 in VASP. The learned potential PET-MAD ranked its faces and endings, and with D3 chose the arrangement, and but for magnetic metals and some other magnets set the film's thinning and inner displacements and each slab's far face, which DFT holds as they are. On earlier builds of our DFT code (PAW, 480 eV, dipole correction), r²SCAN+rVV10 first relaxed up to 6 Å on each side of the interface, and the same atoms of each slab alone, for up to three pairs of endings. The reported pair is the one that then had the highest work of separation less the cost of its two cuts, which is the potential's less what the bare slabs gain in DFT. The (001) of NbP is cut with its metal outermost. Wherever its bare slab's outer plane isn't yet wholly of P, the method starts that slab again with its outer bilayer slid and turned over, so that each Nb lies over an atom of P in the next bilayer, and each P over one of Nb. The film is then joined to the substrate again. PET-MAD, with D3, tries 48 placings of the two relaxed slabs as rigid bodies, though not with the film mirrored, which would differ here, and r²SCAN+rVV10 relaxes the best. That cell ends 0.20 J/m² below the first, so it's reported, and its positions from the learned potential are that placing's. In the reported joined cell, NbP's outer plane is wholly of P. The other bare slab is the search's own, and may not be its lowest.", "check_against_measurements": {"summary": "The works were compared with published values for 30 pairs. The 6 pairs of solid elements, whose values rest on estimated surface energies, were 0.27 J/m² off (root mean square), but the 24 of a metal on a carbide, nitride or boride, mostly measured as liquid drops and then raised by 28% (the median by which the solid metals' calculated surface energies exceed their liquids' measured surface tensions), were 1.3 J/m² too high on average, and their differences hardly beat predicting none (1.15 against 1.26 J/m²). The work functions of 41 faces, nearly all of elements, were 0.31 eV off, and 0.11 eV too low on average. Works between other compounds, and the distance, are unchecked. About a fifth of the library was added after this comparison: most of its magnets, ordered alloys and semimetals, every crystal of over 24 atoms, and those with Pr, Nd or a noble gas.", "properties": {"work of separation": {"bar": "missed, with an error in a change of 1.18 J/m², against a bar of 0.45 and 1.44 for predicting no change", "least_change_taken_as_resolved": "1.45 J/m²"}, "contact potential": {"bar": "missed, with an error in a change of 0.41 eV, against a bar of 0.30 and 0.82 for predicting no change", "least_change_taken_as_resolved": "0.45 eV"}}}, "warnings": ["Nothing tests how far the two crystals would react in time, or whether this interface could be grown. Other faces, endings or oxygen contents can give very different values."], "caution": "Some of these results are doubtful; see the notes after them.", "substrate": {"formula": "YPt2", "space_group": "Fd-3m", "lattice_lengths_A": [7.633, 7.633, 7.633], "face": "(100)", "cells_in_the_ending": 1, "outer_planes_before_relaxing": "Pt, Y at 1.0 Å, Pt₂ at 1.9 Å, Y at 2.9 Å (the cut goes through a plane of Pt₂, and leaves it partly filled, with Pt)", "on_the_relaxed_bare_face": "each element's outermost atom lies at a depth of 0.0 Å for Pt and 0.5 Å for Y", "bare_work_function_eV": 3.98}, "film": {"formula": "NbP", "space_group": "I4_1md", "lattice_lengths_A": [3.334, 3.334, 11.399], "face": "(001)", "cells_in_the_ending": 1, "outer_planes_before_relaxing": "Nb, P at 0.9 Å, Nb at 2.8 Å", "on_the_relaxed_bare_face": "each element's outermost atom lies at a depth of 0.0 Å for P and 0.8 Å for Nb", "note": "The lattice lengths are the unstrained crystal's, and the bare levels the strained film's.", "bare_work_function_eV": 4.59}, "fit": "5 cells of NbP(001) on 2 of YPt₂(100), with [120] along [001], in 58.3 Å² and 92 atoms; the film is strained by +2.4% and +2.4% in the plane and −2.1% along its normal", "values": {"work_of_separation_J_per_m2": null, "shortest_distance_across_A": null, "contact_potential_eV": 0.61}, "standard_errors": {}, "definitions": {"work_of_separation_J_per_m2": "The energy to part the interface into two relaxed slabs, with the film still strained.", "shortest_distance_across_A": "The shortest distance between an atom of the substrate and one of the film.", "contact_potential_eV": "The film's work function less the substrate's, on the bare faces that join."}, "search": ["YPt₂ ends, before relaxing and in one cell of its face, in Pt, Y at 1.0 Å, Pt₂ at 1.9 Å, Y at 2.9 Å (the cut goes through a plane of Pt₂, and leaves it partly filled, with Pt)", "NbP ends, before relaxing and in one cell of its face, in Nb, P at 0.9 Å, Nb at 2.8 Å"], "other_endings": ["ranked 0.41 J/m² behind, before the first pair was started again, was the pair with YPt₂ ending in Pt₂, Y at 1.0 Å, Pt₂ at 1.9 Å, Y at 2.9 Å", "ranked 0.66 J/m² behind, before the first pair was started again, was the pair with YPt₂ ending in Y, Pt₂ at 1.0 Å, Y at 1.9 Å, Pt₂ at 2.9 Å", "only the first pair of endings was started again, so the others' values aren't given"], "bonding": null, "structure": {"cell_A": [[5.397, 5.397, 0.0], [-5.397, 5.397, 0.0], [0.0, 0.0, 40.32]], "symbols": "Pt Y Pt Pt Y Pt Pt Y Pt Pt Y Pt Pt Y Pt Pt Y Pt Pt Y Pt Pt Y Pt Pt Y Pt Pt Y Pt Pt Y Pt Pt Y Pt Pt Y Pt Pt Y Pt P Nb P Nb P Nb P Nb P Nb P Nb P Nb P Nb P Nb P Nb P Nb P Nb P Nb P Nb P Nb P Nb P Nb P Nb P Nb P Nb P Nb P Nb P Nb P Nb P Nb", "substrate_atoms": 42, "positions_from_the_learned_potential_A": [[-0.0, 3.51, 7.21], [-2.7, 8.04, 7.72], [-1.3, 5.46, 8.6], [-4.1, 5.46, 8.6], [0.0, 2.6, 9.7], [-2.7, 6.76, 10.5], [2.7, 4.08, 10.5], [-0.0, 10.75, 11.5], [1.35, 2.7, 12.41], [-1.35, 8.1, 12.41], [-2.7, 5.4, 13.36], [0.0, 4.05, 14.32], [0.0, 1.35, 14.32], [-2.58, 8.1, 15.21], [-1.36, 5.4, 16.26], [-4.03, 5.4, 16.23], [0.19, 2.69, 17.05], [-2.75, 6.76, 18.15], [2.65, 3.98, 18.11], [-5.3, 5.39, 19.0], [-0.84, 8.09, 19.5], [-0.0, 8.91, 7.21], [2.7, 8.04, 7.72], [4.09, 5.46, 8.6], [1.3, 5.46, 8.6], [0.0, 7.99, 9.7], [2.7, 6.76, 10.5], [-2.7, 4.08, 10.5], [-0.0, 5.35, 11.5], [1.35, 8.1, 12.41], [-1.35, 2.7, 12.41], [2.7, 5.4, 13.36], [0.0, 9.44, 14.32], [0.0, 6.75, 14.32], [-2.58, 2.7, 15.21], [4.03, 5.4, 16.26], [1.37, 5.4, 16.23], [0.19, 8.09, 17.05], [2.65, 6.76, 18.15], [-2.75, 3.98, 18.11], [0.1, 5.39, 19.0], [-0.84, 2.69, 19.5], [-0.93, 2.84, 33.11], [1.23, 1.76, 32.28], [2.85, 7.7, 30.35], [-0.39, 1.22, 29.42], [-3.09, 3.93, 27.55], [-0.93, 2.85, 26.65], [-1.47, 4.47, 24.76], [0.69, 3.39, 23.94], [-3.63, 5.55, 21.26], [-0.4, 1.24, 22.06], [0.15, 10.4, 33.11], [-3.09, 3.92, 32.28], [3.93, 4.46, 30.35], [0.69, 8.78, 29.42], [3.39, 6.08, 27.55], [0.15, 10.4, 26.65], [-0.39, 1.23, 24.76], [-3.63, 5.54, 23.94], [-0.39, 6.63, 21.26], [1.76, 5.55, 22.06], [2.31, 3.92, 33.11], [-0.93, 8.24, 32.28], [0.69, 3.38, 30.35], [-2.55, 7.7, 29.42], [0.15, 5.0, 27.55], [2.31, 3.93, 26.65], [1.77, 5.55, 24.76], [3.93, 4.47, 23.94], [2.84, 7.71, 21.26], [0.68, 8.79, 22.06], [-2.0, 6.08, 33.11], [0.15, 5.0, 32.28], [-3.63, 5.54, 30.35], [-1.47, 4.46, 29.42], [1.23, 1.77, 27.55], [-2.01, 6.09, 26.65], [-2.55, 7.7, 24.76], [-0.39, 6.62, 23.94], [3.92, 4.47, 21.26], [-1.48, 4.47, 22.06], [1.23, 7.16, 33.11], [3.39, 6.08, 32.28], [-0.39, 6.62, 30.35], [1.77, 5.54, 29.42], [-0.93, 8.24, 27.55], [1.23, 7.17, 26.65], [0.69, 8.78, 24.76], [2.85, 7.7, 23.94], [0.68, 3.39, 21.26], [-2.56, 7.71, 22.06]], "relaxed_positions_A": [[-0.0, 3.51, 7.21], [-2.7, 8.04, 7.72], [-1.3, 5.46, 8.6], [-4.1, 5.46, 8.6], [0.0, 2.6, 9.7], [-2.7, 6.76, 10.5], [2.7, 4.08, 10.5], [-0.0, 10.75, 11.5], [1.35, 2.7, 12.41], [-1.35, 8.1, 12.41], [-2.7, 5.4, 13.36], [0.0, 4.05, 14.32], [0.0, 1.35, 14.32], [-2.63, 8.09, 15.29], [-1.46, 5.41, 16.13], [-4.14, 5.39, 16.29], [0.14, 2.69, 17.09], [-2.66, 6.76, 18.1], [2.73, 3.98, 18.05], [-5.33, 5.41, 19.11], [-1.05, 8.14, 19.78], [-0.0, 8.91, 7.21], [2.7, 8.04, 7.72], [4.09, 5.46, 8.6], [1.3, 5.46, 8.6], [0.0, 7.99, 9.7], [2.7, 6.76, 10.5], [-2.7, 4.08, 10.5], [-0.0, 5.35, 11.5], [1.35, 8.1, 12.41], [-1.35, 2.7, 12.41], [2.7, 5.4, 13.36], [0.0, 9.44, 14.32], [0.0, 6.75, 14.32], [-2.66, 2.7, 15.29], [3.94, 5.39, 16.13], [1.26, 5.4, 16.29], [0.13, 8.08, 17.14], [2.76, 6.77, 18.08], [-2.64, 4.01, 18.05], [0.1, 5.34, 19.09], [-1.04, 2.71, 19.75], [-1.01, 2.8, 33.26], [1.14, 1.72, 32.43], [2.76, 7.66, 30.5], [-0.48, 1.18, 29.57], [-3.18, 3.88, 27.7], [-1.02, 2.81, 26.8], [-1.57, 4.43, 24.91], [0.59, 3.34, 24.06], [-3.7, 5.51, 21.38], [-0.49, 1.21, 22.21], [0.07, 10.36, 33.26], [-3.17, 3.88, 32.43], [3.84, 4.42, 30.5], [0.6, 8.74, 29.57], [3.3, 6.04, 27.7], [0.06, 10.36, 26.8], [-0.48, 1.18, 24.91], [-3.72, 5.51, 24.06], [-0.49, 6.56, 21.47], [1.69, 5.49, 22.24], [2.22, 3.88, 33.26], [-1.01, 8.2, 32.43], [0.6, 3.34, 30.5], [-2.64, 7.66, 29.57], [0.06, 4.96, 27.7], [2.22, 3.89, 26.8], [1.68, 5.51, 24.91], [3.85, 4.41, 24.08], [2.71, 7.63, 21.39], [0.61, 8.75, 22.21], [-2.09, 6.04, 33.26], [0.06, 4.96, 32.43], [-3.72, 5.5, 30.5], [-1.56, 4.42, 29.57], [1.14, 1.73, 27.7], [-2.1, 6.04, 26.8], [-2.66, 7.66, 24.91], [-0.49, 6.59, 24.1], [3.83, 4.47, 21.39], [-1.58, 4.4, 22.22], [1.15, 7.12, 33.26], [3.3, 6.04, 32.43], [-0.48, 6.58, 30.5], [1.68, 5.5, 29.57], [-1.02, 8.2, 27.7], [1.14, 7.12, 26.8], [0.62, 8.74, 24.91], [2.77, 7.67, 24.1], [0.63, 3.37, 21.28], [-2.69, 7.67, 22.2]], "largest_force_eV_per_A": 0.042}, "notes_on_the_results": {"warnings": ["The joined cell has rearranged, moving an atom of Nb in NbP by 2.0 Å, and another search could end elsewhere.", "Alone, the slab of NbP has rearranged, moving an atom of Nb by 2.0 Å, much as in the joined cell. Its bare levels are that slab's, and the work is measured against it.", "The new slab is one more start, and not a search of the face's reconstructions, and the second joined cell is one more placing. A lower joined cell would have a higher work, and could have another line-up and dipole. The comparison with measurements had each search's own bare slabs and joined cell, so it doesn't test a work that is found this way.", "The pairs of endings were ranked before this one was started again, and another could come first if it were too. The standard errors don't allow for that, or for a tie between endings."], "why_null": "Values of work_of_separation_J_per_m2, shortest_distance_across_A and bonding that aren't known to be sound are left out."}, "run_times": ["structure search with the learned potential PET-MAD and D3 (92 atoms): 237 s on 16 vCPUs (AMD EPYC).", "r²SCAN+rVV10 relaxation of a slab in our DFT code, 7 runs (42 to 92 atoms): 30 to 210 s each on 16 vCPUs (AMD EPYC, Intel Xeon).", "r²SCAN+rVV10 single point of a slab in our DFT code, 7 runs (42 to 92 atoms): 18 to 233 s each on 16 vCPUs (Intel Xeon).", "r²SCAN+rVV10 single point of a slab in our DFT code, 2 runs (92 atoms): 119 to 191 s each on 16 vCPUs (AMD EPYC).", "r²SCAN+rVV10 single point of a slab in our DFT code, 3 runs (42 to 50 atoms): 30 to 118 s each on 8 vCPUs (AMD EPYC, Intel Xeon).", "r²SCAN+rVV10 relaxation of a slab in our DFT code (50 atoms): 51 s on 8 vCPUs (AMD EPYC).", "search of a film's placings with the learned potential PET-MAD and D3 (92 atoms): 46 s on 16 vCPUs (Intel Xeon).", "r²SCAN+rVV10 relaxation of a slab in our DFT code (92 atoms): 154 s on 16 vCPUs (AMD EPYC)."]}